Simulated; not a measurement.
{"material": "P6₃/mmc NiSb(10-10) on Pm-3m PrB₆(111)", "family": "joints between two conductors", "design": {"substrate": "PrB6", "film": "NiSb", "fit": 1}, "method": "One abrupt interface between two stoichiometric slabs in vacuum, at 0 K, with the film strained to the substrate. Indices are on the axes of each space group's standard setting. Each crystal was relaxed beforehand in r²SCAN+rVV10 in VASP. The learned potential PET-MAD ranked its faces and endings, and with D3 chose the arrangement, and but for magnetic metals and some other magnets set the film's thinning and inner displacements and each slab's far face, which DFT holds as they are. r²SCAN+rVV10 in our DFT code (PAW, 480 eV, dipole correction) relaxed up to 6 Å on each side of the interface, and the same atoms of each slab alone, for up to three pairs of endings. The values are those of the pair with the highest work of separation less the cost of its two cuts, which is the potential's less what the bare slabs gain in DFT.", "check_against_measurements": {"summary": "The works were compared with published values for 30 pairs. The 6 pairs of solid elements, whose values rest on estimated surface energies, were 0.27 J/m² off (root mean square), but the 24 of a metal on a carbide, nitride or boride, mostly measured as liquid drops and then raised by 28% (the median by which the solid metals' calculated surface energies exceed their liquids' measured surface tensions), were 1.3 J/m² too high on average, and their differences hardly beat predicting none (1.15 against 1.26 J/m²). The work functions of 41 faces, nearly all of elements, were 0.31 eV off, and 0.11 eV too low on average. Works between other compounds, and the distance, are unchecked. About a fifth of the library was added after this comparison: most of its magnets, ordered alloys and semimetals, every crystal of over 24 atoms, and those with Pr, Nd or a noble gas.", "properties": {"work of separation": {"bar": "missed, with an error in a change of 1.18 J/m², against a bar of 0.45 and 1.44 for predicting no change", "least_change_taken_as_resolved": "1.45 J/m²"}, "contact potential": {"bar": "missed, with an error in a change of 0.41 eV, against a bar of 0.30 and 0.82 for predicting no change", "least_change_taken_as_resolved": "0.45 eV"}}}, "warnings": ["The 4f electrons of Pr are held in the core, as for a trivalent atom, by pslibrary's PAW files with an added f projector that was set by agreement with VASP.", "Nothing tests how far the two crystals would react in time, or whether this interface could be grown. Other faces, endings or oxygen contents can give very different values."], "substrate": {"formula": "PrB6", "space_group": "Pm-3m", "lattice_lengths_A": [4.135, 4.135, 4.135], "face": "(111)", "cells_in_the_ending": 1, "outer_planes_before_relaxing": "B₃, Pr at 0.5 Å, B₃ at 1.0 Å, B₃ at 2.4 Å", "on_the_relaxed_bare_face": "each element's outermost atom lies at a depth of 0.0 Å for B and 0.5 Å for Pr", "bare_work_function_eV": 4.02}, "film": {"formula": "NiSb", "space_group": "P6_3/mmc", "lattice_lengths_A": [3.915, 3.915, 5.102], "face": "(10-10)", "cells_in_the_ending": 1, "outer_planes_before_relaxing": "Sb, Ni₂ at 1.1 Å, Sb at 2.3 Å", "on_the_relaxed_bare_face": "each element's outermost atom lies at a depth of 0.0 Å for Sb and 1.2 Å for Ni", "note": "The lattice lengths are the unstrained crystal's, and the bare levels the strained film's.", "bare_work_function_eV": 4.75}, "fit": "6 cells of NiSb(10-10) on 4 of PrB₆(111), with [0001] along [1-21], in 118.5 Å² and 236 atoms; the film is strained by −0.4% and −0.7% in the plane and +0.6% along its normal", "values": {"work_of_separation_J_per_m2": 0.84, "shortest_distance_across_A": 2.32, "contact_potential_eV": 0.73}, "standard_errors": {}, "definitions": {"work_of_separation_J_per_m2": "The energy to part the interface into two relaxed slabs, with the film still strained.", "shortest_distance_across_A": "The shortest distance between an atom of the substrate and one of the film.", "contact_potential_eV": "The film's work function less the substrate's, on the bare faces that join."}, "search": ["the learned potential PET-MAD, with D3's dispersion, relaxed 32 placings, and has a work of separation of 0.96 J/m² for this one", "PrB₆ ends, before relaxing and in one cell of its face, in B₃, Pr at 0.5 Å, B₃ at 1.0 Å, B₃ at 2.4 Å", "NiSb ends, before relaxing and in one cell of its face, in Sb, Ni₂ at 1.1 Å, Sb at 2.3 Å", "the potential has no spin, and was given La in place of Pr"], "other_endings": [], "bonding": "shortest distance across 2.32 Å (Sb–B, the film's atom first); contacts within 1.17 times their covalent radii and 0.7 Å of both atoms' shortest: Sb–B 5.1 per nm² at 2.32–2.49 Å, Ni–Pr 3.4 per nm² at 3.44–3.75 Å, Sb–Pr 0.8 per nm² at 3.71 Å", "structure": {"cell_A": [[0.0, 10.129, 0.0], [-11.696, 0.0, 0.0], [0.0, 0.0, 38.4]], "symbols": "B B B Pr B B B B B B Pr B B B B B B Pr B B B B B B Pr B B B B B B Pr B B B B B B Pr B B B B B B Pr B B B B B B Pr B B B B B B Pr B B B B B B Pr B B B B B B Pr B B B B B B Pr B B B B B B Pr B B B B B B Pr B B B B B B Pr B B B B B B Pr B B B B B B Pr B B B B B B Pr B B B B B B Pr B B B B B B Pr B B B Sb Ni Ni Sb Sb Ni Ni Sb Sb Ni Ni Sb Sb Ni Ni Sb Sb Ni Ni Sb Sb Ni Ni Sb Sb Ni Ni Sb Sb Ni Ni Sb Sb Ni Ni Sb Sb Ni Ni Sb Sb Ni Ni Sb Sb Ni Ni Sb Sb Ni Ni Sb Sb Ni Ni Sb Sb Ni Ni Sb Sb Ni Ni Sb Sb Ni Ni Sb Sb Ni Ni Sb Sb Ni Ni Sb Sb Ni Ni Sb Sb Ni Ni Sb Sb Ni Ni Sb Sb Ni Ni Sb Sb Ni Ni Sb", "substrate_atoms": 140, "positions_from_the_learned_potential_A": [[-0.81, 0.46, 6.83], [-2.92, 4.14, 6.82], [-5.04, 0.46, 6.82], [-5.86, 3.38, 7.23], [-2.06, 1.19, 7.56], [-2.92, 2.68, 7.56], [-3.78, 1.19, 7.56], [-3.79, 2.19, 9.04], [-2.92, 0.69, 9.04], [-2.06, 2.19, 9.04], [-5.85, 10.12, 9.6], [-4.97, 2.87, 10.02], [-5.85, 4.39, 10.02], [-6.73, 2.87, 10.02], [-6.72, 3.88, 11.46], [-5.85, 2.37, 11.46], [-4.97, 3.88, 11.46], [-2.92, 1.69, 11.97], [-7.89, 4.56, 12.45], [-5.85, 1.01, 12.45], [-3.81, 4.56, 12.45], [-0.88, 0.51, 13.89], [-2.93, 4.05, 13.88], [-4.98, 0.5, 13.88], [-5.84, 3.35, 14.43], [-2.06, 1.19, 14.87], [-2.93, 2.7, 14.84], [-3.81, 1.18, 14.86], [-3.83, 2.22, 16.28], [-2.94, 0.72, 16.34], [-2.08, 2.21, 16.31], [-5.85, 0.03, 17.1], [-4.99, 2.93, 17.25], [-5.86, 4.33, 17.14], [-6.73, 2.93, 17.25], [-3.73, 5.53, 6.83], [-5.84, 9.2, 6.82], [-7.96, 5.53, 6.82], [-8.78, 8.44, 7.23], [-4.99, 6.26, 7.56], [-5.85, 7.74, 7.56], [-6.71, 6.26, 7.56], [-6.72, 7.26, 9.04], [-5.85, 5.75, 9.04], [-4.98, 7.25, 9.04], [-8.77, 5.06, 9.6], [-7.89, 7.94, 10.02], [-8.77, 9.46, 10.02], [-9.65, 7.94, 10.02], [-9.65, 8.95, 11.46], [-8.77, 7.43, 11.46], [-7.9, 8.95, 11.46], [-5.85, 6.75, 11.97], [-10.82, 9.63, 12.44], [-8.77, 6.08, 12.44], [-6.73, 9.63, 12.44], [-3.8, 5.57, 13.89], [-5.85, 9.12, 13.88], [-7.9, 5.57, 13.89], [-8.73, 8.43, 14.35], [-4.97, 6.25, 14.87], [-5.85, 7.76, 14.85], [-6.72, 6.25, 14.87], [-6.71, 7.28, 16.29], [-5.85, 5.77, 16.35], [-4.98, 7.28, 16.29], [-8.81, 5.06, 16.9], [-7.94, 7.97, 17.18], [-8.8, 9.4, 17.1], [-9.62, 8.04, 17.01], [-6.65, 0.46, 6.83], [-8.77, 4.14, 6.82], [-10.89, 0.46, 6.82], [-0.01, 3.38, 7.23], [-7.91, 1.19, 7.56], [-8.77, 2.68, 7.56], [-9.63, 1.19, 7.56], [-9.64, 2.19, 9.04], [-8.77, 0.69, 9.04], [-7.91, 2.19, 9.04], [-11.69, 10.12, 9.6], [-10.82, 2.87, 10.02], [-0.0, 4.39, 10.02], [-0.88, 2.87, 10.02], [-0.87, 3.88, 11.46], [-11.7, 2.37, 11.46], [-10.82, 3.88, 11.46], [-8.77, 1.69, 11.97], [-2.05, 4.56, 12.44], [-0.0, 1.02, 12.45], [-9.64, 4.56, 12.44], [-6.72, 0.5, 13.88], [-8.77, 4.06, 13.87], [-10.82, 0.5, 13.89], [-11.69, 3.35, 14.35], [-7.89, 1.18, 14.86], [-8.78, 2.7, 14.84], [-9.64, 1.19, 14.86], [-9.62, 2.21, 16.31], [-8.76, 0.72, 16.33], [-7.88, 2.22, 16.27], [-0.0, 10.05, 16.84], [-10.85, 2.97, 17.1], [-0.0, 4.34, 17.03], [-0.85, 2.96, 17.11], [-9.58, 5.53, 6.83], [-11.69, 9.2, 6.82], [-2.12, 5.53, 6.82], [-2.93, 8.44, 7.23], [-10.84, 6.26, 7.56], [-11.7, 7.74, 7.56], [-0.86, 6.26, 7.56], [-0.87, 7.26, 9.04], [-0.0, 5.75, 9.04], [-10.83, 7.25, 9.04], [-2.92, 5.06, 9.6], [-2.05, 7.94, 10.02], [-2.93, 9.46, 10.02], [-3.8, 7.94, 10.02], [-3.8, 8.95, 11.46], [-2.92, 7.43, 11.46], [-2.05, 8.95, 11.46], [-11.7, 6.75, 11.97], [-4.97, 9.63, 12.44], [-2.93, 6.08, 12.45], [-0.88, 9.63, 12.44], [-9.64, 5.57, 13.87], [-0.0, 9.12, 13.87], [-2.06, 5.56, 13.88], [-2.95, 8.43, 14.36], [-10.83, 6.25, 14.82], [-0.0, 7.75, 14.8], [-0.88, 6.25, 14.82], [-0.87, 7.27, 16.25], [-0.0, 5.78, 16.28], [-10.83, 7.26, 16.25], [-2.88, 5.07, 16.93], [-2.07, 8.04, 17.04], [-2.91, 9.4, 17.11], [-3.76, 7.97, 17.19], [-2.01, 9.83, 31.58], [-3.97, 8.59, 30.41], [-3.97, 0.94, 30.41], [-5.92, 2.24, 29.46], [-3.97, 9.83, 28.2], [-5.92, 8.56, 27.11], [-5.91, 0.98, 27.11], [-3.97, 2.24, 25.98], [-2.02, 9.83, 24.86], [-3.96, 8.57, 23.73], [-3.94, 0.96, 23.75], [-5.92, 2.18, 22.71], [-3.96, 9.84, 21.44], [-2.02, 8.58, 20.45], [-2.05, 0.99, 20.34], [-4.07, 2.29, 19.31], [-2.01, 4.77, 31.58], [-3.97, 3.53, 30.41], [-3.97, 6.01, 30.41], [-5.92, 7.3, 29.46], [-3.97, 4.77, 28.2], [-5.92, 3.5, 27.11], [-5.91, 6.04, 27.11], [-3.97, 7.3, 25.98], [-2.02, 4.77, 24.86], [-3.96, 3.5, 23.73], [-3.96, 6.03, 23.74], [-5.92, 7.31, 22.65], [-3.93, 4.76, 21.45], [-2.03, 3.52, 20.29], [-2.02, 6.05, 20.36], [-3.99, 7.31, 19.36], [-5.91, 9.83, 31.58], [-7.87, 8.59, 30.41], [-7.86, 0.94, 30.41], [-9.81, 2.24, 29.46], [-7.86, 9.83, 28.2], [-9.81, 8.56, 27.11], [-9.81, 0.98, 27.11], [-7.86, 2.24, 25.98], [-5.91, 9.83, 24.86], [-7.87, 8.57, 23.72], [-7.89, 0.96, 23.74], [-9.81, 2.25, 22.57], [-7.88, 9.84, 21.43], [-5.92, 8.58, 20.41], [-5.91, 0.97, 20.43], [-7.73, 2.3, 19.29], [-5.91, 4.77, 31.58], [-7.87, 3.53, 30.41], [-7.86, 6.01, 30.41], [-9.81, 7.3, 29.46], [-7.86, 4.77, 28.2], [-9.81, 3.5, 27.11], [-9.81, 6.04, 27.11], [-7.86, 7.3, 25.98], [-5.91, 4.77, 24.86], [-7.87, 3.51, 23.73], [-7.87, 6.03, 23.73], [-9.82, 7.29, 22.61], [-7.9, 4.77, 21.44], [-5.91, 3.51, 20.62], [-5.91, 6.03, 20.46], [-7.83, 7.3, 19.34], [-9.81, 9.83, 31.58], [-0.07, 8.59, 30.41], [-0.07, 0.94, 30.41], [-2.02, 2.24, 29.46], [-0.07, 9.83, 28.2], [-2.02, 8.56, 27.11], [-2.02, 0.98, 27.11], [-0.07, 2.24, 25.98], [-9.81, 9.83, 24.86], [-0.06, 8.58, 23.73], [-0.06, 0.98, 23.71], [-2.02, 2.25, 22.58], [-0.06, 9.83, 21.42], [-9.82, 8.58, 20.4], [-9.78, 0.99, 20.33], [-0.07, 2.21, 19.27], [-9.81, 4.77, 31.58], [-0.07, 3.53, 30.41], [-0.07, 6.01, 30.41], [-2.02, 7.3, 29.46], [-0.07, 4.77, 28.2], [-2.02, 3.5, 27.11], [-2.02, 6.04, 27.11], [-0.07, 7.3, 25.98], [-9.81, 4.77, 24.86], [-0.06, 3.51, 23.69], [-0.06, 6.02, 23.73], [-2.01, 7.28, 22.63], [-0.06, 4.77, 21.37], [-9.79, 3.51, 20.27], [-9.82, 6.06, 20.33], [-0.1, 7.34, 19.29]], "relaxed_positions_A": [[-0.81, 0.46, 6.83], [-2.92, 4.14, 6.82], [-5.04, 0.46, 6.82], [-5.86, 3.38, 7.23], [-2.06, 1.19, 7.56], [-2.92, 2.68, 7.56], [-3.78, 1.19, 7.56], [-3.79, 2.19, 9.04], [-2.92, 0.69, 9.04], [-2.06, 2.19, 9.04], [-5.85, 10.12, 9.6], [-4.97, 2.87, 10.02], [-5.85, 4.39, 10.02], [-6.73, 2.87, 10.02], [-6.72, 3.88, 11.46], [-5.85, 2.37, 11.46], [-4.97, 3.88, 11.46], [-2.92, 1.69, 11.97], [-7.89, 4.56, 12.43], [-5.85, 1.02, 12.44], [-3.81, 4.56, 12.43], [-0.88, 0.51, 13.87], [-2.93, 4.05, 13.86], [-4.98, 0.5, 13.87], [-5.85, 3.36, 14.44], [-2.05, 1.19, 14.85], [-2.92, 2.7, 14.82], [-3.81, 1.18, 14.85], [-3.82, 2.23, 16.25], [-2.93, 0.71, 16.31], [-2.06, 2.22, 16.28], [-5.86, 0.02, 17.09], [-4.99, 2.92, 17.23], [-5.85, 4.35, 17.18], [-6.72, 2.93, 17.23], [-3.73, 5.53, 6.83], [-5.84, 9.2, 6.82], [-7.96, 5.53, 6.82], [-8.78, 8.44, 7.23], [-4.99, 6.26, 7.56], [-5.85, 7.74, 7.56], [-6.71, 6.26, 7.56], [-6.72, 7.26, 9.04], [-5.85, 5.75, 9.04], [-4.98, 7.25, 9.04], [-8.77, 5.06, 9.6], [-7.89, 7.94, 10.02], [-8.77, 9.46, 10.02], [-9.65, 7.94, 10.02], [-9.65, 8.95, 11.46], [-8.77, 7.43, 11.46], [-7.9, 8.95, 11.46], [-5.85, 6.75, 11.97], [-10.82, 9.63, 12.43], [-8.77, 6.08, 12.43], [-6.73, 9.63, 12.43], [-3.8, 5.57, 13.87], [-5.85, 9.11, 13.86], [-7.89, 5.57, 13.87], [-8.76, 8.43, 14.39], [-4.97, 6.24, 14.85], [-5.85, 7.76, 14.82], [-6.72, 6.24, 14.85], [-6.72, 7.29, 16.27], [-5.85, 5.76, 16.33], [-4.97, 7.29, 16.27], [-8.81, 5.05, 16.88], [-7.94, 8.0, 17.16], [-8.8, 9.43, 17.14], [-9.64, 8.06, 17.05], [-6.65, 0.46, 6.83], [-8.77, 4.14, 6.82], [-10.89, 0.46, 6.82], [-0.01, 3.38, 7.23], [-7.91, 1.19, 7.56], [-8.77, 2.68, 7.56], [-9.63, 1.19, 7.56], [-9.64, 2.19, 9.04], [-8.77, 0.69, 9.04], [-7.91, 2.19, 9.04], [-11.69, 10.12, 9.6], [-10.82, 2.87, 10.02], [-0.0, 4.39, 10.02], [-0.88, 2.87, 10.02], [-0.87, 3.88, 11.46], [-11.7, 2.37, 11.46], [-10.82, 3.88, 11.46], [-8.77, 1.69, 11.97], [-2.05, 4.56, 12.43], [-0.0, 1.02, 12.44], [-9.65, 4.56, 12.43], [-6.72, 0.5, 13.87], [-8.77, 4.05, 13.85], [-10.82, 0.5, 13.87], [-11.7, 3.36, 14.39], [-7.89, 1.18, 14.85], [-8.78, 2.7, 14.81], [-9.65, 1.19, 14.84], [-9.64, 2.22, 16.28], [-8.77, 0.71, 16.31], [-7.88, 2.23, 16.25], [0.0, 10.0, 16.8], [-10.83, 3.0, 17.12], [0.0, 4.38, 17.09], [-0.86, 2.99, 17.13], [-9.58, 5.53, 6.83], [-11.69, 9.2, 6.82], [-2.12, 5.53, 6.82], [-2.93, 8.44, 7.23], [-10.84, 6.26, 7.56], [-11.7, 7.74, 7.56], [-0.86, 6.26, 7.56], [-0.87, 7.26, 9.04], [-0.0, 5.75, 9.04], [-10.83, 7.25, 9.04], [-2.92, 5.06, 9.6], [-2.05, 7.94, 10.02], [-2.93, 9.46, 10.02], [-3.8, 7.94, 10.02], [-3.8, 8.95, 11.46], [-2.92, 7.43, 11.46], [-2.05, 8.95, 11.46], [-11.7, 6.75, 11.97], [-4.97, 9.63, 12.43], [-2.93, 6.08, 12.43], [-0.88, 9.63, 12.43], [-9.64, 5.56, 13.86], [-0.0, 9.12, 13.85], [-2.05, 5.56, 13.86], [-2.94, 8.43, 14.4], [-10.82, 6.25, 14.81], [0.0, 7.75, 14.78], [-0.88, 6.24, 14.81], [-0.88, 7.28, 16.23], [0.0, 5.77, 16.26], [-10.82, 7.28, 16.24], [-2.88, 5.07, 16.92], [-2.05, 8.05, 17.07], [-2.9, 9.43, 17.14], [-3.75, 7.99, 17.18], [-2.02, 9.79, 31.61], [-3.97, 8.56, 30.43], [-3.97, 0.9, 30.44], [-5.92, 2.2, 29.49], [-3.97, 9.79, 28.23], [-5.92, 8.52, 27.14], [-5.92, 0.94, 27.14], [-3.97, 2.2, 26.01], [-2.02, 9.79, 24.89], [-3.97, 8.53, 23.73], [-3.95, 0.93, 23.77], [-5.92, 2.14, 22.71], [-3.97, 9.81, 21.45], [-2.02, 8.53, 20.5], [-2.05, 0.95, 20.36], [-4.06, 2.25, 19.33], [-2.02, 4.73, 31.61], [-3.97, 3.49, 30.43], [-3.97, 5.97, 30.44], [-5.92, 7.26, 29.49], [-3.97, 4.73, 28.23], [-5.92, 3.46, 27.14], [-5.92, 6.0, 27.14], [-3.97, 7.26, 26.01], [-2.02, 4.73, 24.89], [-3.96, 3.46, 23.75], [-3.96, 6.0, 23.76], [-5.92, 7.26, 22.64], [-3.94, 4.72, 21.46], [-2.02, 3.46, 20.31], [-2.03, 6.01, 20.38], [-3.98, 7.26, 19.37], [-5.92, 9.79, 31.61], [-7.87, 8.56, 30.43], [-7.87, 0.9, 30.44], [-9.82, 2.2, 29.49], [-7.87, 9.79, 28.23], [-9.82, 8.52, 27.14], [-9.82, 0.94, 27.14], [-7.87, 2.2, 26.01], [-5.92, 9.79, 24.89], [-7.88, 8.53, 23.72], [-7.89, 0.93, 23.77], [-9.81, 2.21, 22.58], [-7.88, 9.81, 21.43], [-5.93, 8.54, 20.41], [-5.92, 0.93, 20.41], [-7.75, 2.26, 19.31], [-5.92, 4.73, 31.61], [-7.87, 3.49, 30.43], [-7.87, 5.97, 30.44], [-9.82, 7.26, 29.49], [-7.87, 4.73, 28.23], [-9.82, 3.46, 27.14], [-9.82, 6.0, 27.14], [-7.87, 7.26, 26.01], [-5.92, 4.73, 24.89], [-7.88, 3.47, 23.75], [-7.88, 6.0, 23.76], [-9.84, 7.26, 22.63], [-7.9, 4.71, 21.45], [-5.91, 3.46, 20.62], [-5.92, 5.99, 20.43], [-7.85, 7.25, 19.35], [-9.82, 9.79, 31.61], [-0.07, 8.56, 30.43], [-0.07, 0.9, 30.44], [-2.02, 2.2, 29.49], [-0.07, 9.79, 28.23], [-2.02, 8.52, 27.14], [-2.02, 0.94, 27.14], [-0.07, 2.2, 26.01], [-9.82, 9.79, 24.89], [-0.07, 8.53, 23.76], [-0.07, 0.94, 23.75], [-2.02, 2.21, 22.59], [-0.07, 9.79, 21.45], [-9.83, 8.53, 20.43], [-9.79, 0.95, 20.35], [-0.07, 2.13, 19.26], [-9.82, 4.73, 31.61], [-0.07, 3.49, 30.43], [-0.07, 5.97, 30.44], [-2.02, 7.26, 29.49], [-0.07, 4.73, 28.23], [-2.02, 3.46, 27.14], [-2.02, 6.0, 27.14], [-0.07, 7.26, 26.01], [-9.82, 4.73, 24.89], [-0.07, 3.47, 23.71], [-0.07, 5.99, 23.75], [-2.0, 7.24, 22.65], [-0.06, 4.73, 21.39], [-9.8, 3.46, 20.29], [-9.83, 6.02, 20.36], [-0.1, 7.28, 19.33]], "largest_force_eV_per_A": 0.059}, "run_times": ["structure search with the learned potential PET-MAD and D3 (236 atoms): 412 s on 16 vCPUs (AMD EPYC).", "r²SCAN+rVV10 relaxation of a slab in our DFT code, 3 runs (96 to 236 atoms): 198 to 727 s each on 16 vCPUs (Intel Xeon).", "r²SCAN+rVV10 single point of a slab in our DFT code (236 atoms): 903 s on 60 vCPUs (Intel Xeon).", "r²SCAN+rVV10 single point of a slab in our DFT code, 2 runs (96 to 140 atoms): 99 to 435 s each on 16 vCPUs (Intel Xeon)."]}